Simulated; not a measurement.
{"formula": "BaPdO(AsO4)", "space_group": "C2/c", "property": "Bader charges", "method": {"name": "r²SCAN, with Bader's analysis of the density", "program": "our DFT code", "known_error": "In our tests on over 100 crystals, our DFT code's and VASP's mean charges of an element differed by 0.01 e in the median, and by about 0.3 e at most, in perchlorates, where our DFT code's match a calculation with all the electrons."}, "notes": ["Sites are numbered by element in the order of the structure's list, and are given only where an element's atoms differ by 0.05 e or more.", "A Bader charge is not an oxidation state: in a salt it's usually smaller, and in an alloy it also counts how the atoms share the space.", "Our own script averages the atoms' charges, and gives any maximum of the density on a bond between two like atoms of a non-metal or metalloid to those atoms.", "The remaining notes are on the crystal's structure and ground state.", "r²SCAN can choose the wrong magnetic order, or give one to a crystal that really has none."], "caution": "The crystal's structure or ground state is in some doubt; see the notes after the results.", "structure": {"cell": {"a": 7.563, "b": 9.65, "c": 6.957, "beta": 103.92}, "sites": [["Ba", "4e", 0, 0.357, 0.25], ["Pd", "4a", 0, 0, 0], ["As", "4e", 0, 0.7161, 0.25], ["O", "4e", 0, 0.0752, 0.25], ["O", "8f", 0.1215, 0.1802, 0.6257], ["O", "8f", 0.135, 0.3865, 0.9175]], "relaxed_in": "r²SCAN", "starting_structure": "a calculated one from the Alexandria database"}, "values": {"mean_charges_e": {"Ba": 1.68, "Pd": 1.26, "As": 2.76, "O": -1.14}, "charges_of_unlike_sites_e": {"O1": -0.82, "O2": -1.17, "O3": -1.26}, "mean_basin_volumes_Å3": {"Ba": 24.1, "Pd": 15.4, "As": 8.0, "O": 15.2}}, "ground_state": {"method": "r²SCAN", "program": "our DFT code", "energy_above_hull_meV_per_atom": 76, "magnetic_order": "antiferromagnetic"}, "notes_on_the_results": {"notes": ["The remaining notes are on the crystal's structure and ground state.", "In r²SCAN, a gap as narrow as this crystal's is often half the real one, or less."]}, "run_times": {"this_property": ["Our DFT code, r²SCAN single point with Bader charges (16 atoms, 180 k-points, spin-polarised): 60 s on 16 vCPUs (AMD EPYC)."]}}